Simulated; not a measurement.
{"material": "amorphous Al₅₁La₃₃Ta₁₆ oxide", "family": "amorphous high-κ oxides", "design": {"base": "Al", "second": "Ta", "second_percent": 16, "third": "La", "third_percent": 33, "fourth": null, "fourth_percent": 0, "nitrogen": 0}, "nominal_atomic_percent": {"Al": 19.17, "La": 12.41, "O": 62.41, "Ta": 6.02}, "method": "One cell of this glass, which learned potentials quenched from the melt and DFT then relaxed. One cell's values scatter about the glass's. Springs kept the hot anions from pairing. So fast a quench leaves more disorder than a real glass has, and the composition may really crystallise or unmix. VASP then calculated the cells in r²SCAN+rVV10 at one k-point, without spin. A cell counts as relaxed if no force is over 0.15 eV/Å. A learned potential proposes how the ions follow a strain or a field, and directions in which it slides are pinned. That can leave one cell's modulus a fifth too high. The moduli are Voigt's averages, an upper bound. Neighbours are counted within 1.32 times the cation's usual distance to its three nearest anions, and their means are over the cations. The mean bond length averages each kind of bond's median. The formation energy is from the elements' crystals and molecules, whose runs had their own cutoff and k-meshes, with no correction. The electrons' responses are plain r²SCAN's. The spectrum is of independent electrons on a finer mesh, with the empty bands raised by HSE06's shift. Tauc's line is fitted where α is 30,000 to 200,000 per cm, and no gap is given where it ends well below the cells' lowest transitions. The index is at 633 nm, from ε∞ in a finite field, with that spectrum's dispersion.", "check_against_measurements": {"summary": "Against measurements on dense films and bulk glasses of oxides and oxynitrides, this method's mean error, and its root-mean-square error in a change, were: density 1% low and 5% (45 cases); Young's modulus 18% low and 21% (29 cases); index 1% high and 3% (34 cases); dielectric constant κ 3% low and 37% (76 cases); Tauc gap 13% low and 23% (31 cases, and 1 with no value). Over amorphous materials of all sorts, they were 1% high and 2% for 50 bond lengths, and 1% high and 13% for 53 coordination numbers. No formation energy or thermal conductivity was compared.", "properties": {"density": {"bar": "met", "least_change_taken_as_resolved": "12%"}, "Young's modulus": {"bar": "missed, with an error in a change of 21% (23% among films), against a bar of 11% and 64% for predicting no change", "least_change_taken_as_resolved": "26%"}, "refractive index": {"bar": "missed, with an error in a change of 4.1% among films, against a bar of 3.5% and 19% for predicting no change", "least_change_taken_as_resolved": "7%"}, "dielectric constant κ": {"bar": "missed, with an error in a change of 37% (45% among films), against a bar of 15% and 90% for predicting no change", "least_change_taken_as_resolved": "57%"}, "Tauc gap": {"bar": "missed, with an error in a change of 23%, against a bar of 9% and 39% for predicting no change", "least_change_taken_as_resolved": "26%"}, "mean bond length": {"bar": "missed, with an error in a change of 2.7% among films, against a bar of 2% and 22% for predicting no change", "least_change_taken_as_resolved": "4%"}, "mean coordination number": {"bar": "missed, with an error in a change of 13% (15% among films), against a bar of 10% and 69% for predicting no change", "least_change_taken_as_resolved": "17%"}}}, "known_limit": "In the comparison with measurements, five of nine films with much La or Zr had a calculated κ of 1.6 to 1.8 times the measured one, though two of LaLuO₃ had a third too little. So a rise in κ that comes from adding either may not be real.", "atoms_in_the_cell": {"Al": 20, "La": 12, "O": 63, "Ta": 6}, "density_g_per_cm3": 5.303, "youngs_modulus_gpa": 110.852, "mean_coordination": 5.447, "mean_bond_length_angstrom": 2.128, "formation_energy_ev_per_atom": -3.393, "static_dielectric_constant": 14.034, "refractive_index": 1.887, "tauc_gap_ev": 5.272, "bulk_modulus_gpa": 94.95, "shear_modulus_gpa": 42.458, "electronic_dielectric_constant": 3.47, "hse06_gap_between_levels_at_gamma_ev": 4.528, "failures": [], "structure_from_the_learned_potential": {"cubic_cell_side_angstrom": 11.059, "positions_angstrom": {"Al": [[3.359, 3.801, 10.764], [4.841, 1.617, 5.868], [0.631, 0.881, 2.129], [5.495, 4.948, 1.265], [2.976, 10.36, 4.434], [10.628, 7.435, 9.841], [4.401, 7.039, 10.141], [6.835, 6.078, 4.81], [0.904, 4.38, 6.72], [5.766, 7.615, 6.967], [9.377, 0.291, 8.649], [0.701, 3.844, 1.378], [2.021, 6.23, 8.926], [8.401, 0.013, 2.177], [6.772, 1.983, 8.258], [1.164, 7.712, 5.852], [4.595, 4.219, 4.425], [10.493, 10.48, 11.043], [8.329, 8.346, 8.322], [10.172, 6.514, 4.823]], "La": [[6.697, 9.771, 10.719], [5.273, 1.235, 2.346], [8.357, 2.849, 10.958], [8.776, 5.012, 7.43], [10.732, 10.125, 4.46], [2.29, 9.211, 0.499], [4.679, 4.623, 7.864], [8.499, 3.727, 3.29], [5.281, 8.249, 2.484], [6.831, 9.928, 5.118], [3.195, 9.207, 7.794], [1.137, 1.974, 9.167]], "O": [[0.022, 8.986, 1.963], [1.698, 3.641, 5.324], [3.201, 0.891, 5.4], [1.963, 9.296, 5.417], [10.496, 8.108, 5.571], [1.157, 6.686, 4.4], [7.357, 8.367, 6.92], [1.111, 2.528, 2.6], [8.693, 9.505, 3.289], [6.814, 3.707, 8.262], [8.959, 0.194, 5.563], [10.858, 3.16, 7.475], [4.191, 0.353, 0.3], [0.935, 0.239, 0.554], [4.833, 7.137, 8.386], [7.728, 1.791, 1.987], [9.95, 0.947, 10.176], [8.534, 5.738, 5.049], [10.796, 0.477, 7.655], [4.642, 3.347, 5.933], [8.951, 10.078, 0.744], [1.846, 7.301, 7.379], [5.335, 1.289, 7.52], [6.14, 5.958, 6.424], [6.659, 10.477, 1.98], [4.857, 8.932, 6.221], [2.742, 7.801, 9.775], [9.77, 6.722, 3.078], [8.88, 3.097, 5.544], [8.475, 9.948, 8.946], [4.668, 3.477, 0.849], [1.51, 5.222, 2.052], [9.647, 7.262, 8.378], [10.782, 5.504, 6.174], [5.978, 1.082, 4.681], [2.775, 8.027, 2.53], [1.79, 0.189, 3.339], [0.597, 6.089, 9.853], [7.46, 7.669, 1.385], [5.05, 10.157, 9.033], [2.677, 0.262, 8.924], [4.35, 5.926, 2.152], [3.625, 5.653, 4.615], [10.03, 3.651, 1.338], [6.546, 7.682, 4.268], [8.571, 4.993, 9.947], [0.314, 1.454, 5.133], [6.234, 4.635, 3.877], [1.68, 3.323, 0.017], [2.138, 4.695, 7.889], [4.739, 8.416, 0.203], [3.693, 2.888, 3.556], [7.33, 7.636, 9.647], [5.767, 5.968, 10.838], [3.441, 5.42, 9.999], [9.558, 7.206, 0.224], [0.147, 9.114, 10.179], [4.4, 10.198, 3.499], [10.057, 0.634, 2.627], [3.706, 2.687, 9.405], [6.444, 1.353, 9.912], [8.436, 1.572, 7.884], [7.305, 4.754, 1.296]], "Ta": [[7.723, 6.32, 10.979], [2.573, 6.269, 3.14], [9.396, 8.172, 1.982], [2.057, 2.186, 4.311], [4.427, 0.798, 9.565], [9.869, 1.698, 6.282]]}}, "structure_relaxed_by_dft": {"cubic_cell_side_angstrom": 11.042, "positions_angstrom": {"Al": [[3.337, 3.796, 10.76], [4.84, 1.612, 5.86], [0.644, 0.923, 2.121], [5.492, 4.946, 1.255], [2.947, 10.364, 4.418], [10.631, 7.466, 9.797], [4.423, 7.013, 10.1], [6.854, 6.034, 4.74], [0.896, 4.378, 6.755], [5.771, 7.563, 6.898], [9.395, 0.233, 8.747], [0.684, 3.863, 1.4], [2.026, 6.244, 8.921], [8.348, 0.03, 2.149], [6.784, 1.951, 8.267], [1.141, 7.727, 5.86], [4.576, 4.211, 4.405], [10.532, 10.382, 0.171], [8.304, 8.316, 8.296], [10.197, 6.505, 4.787]], "La": [[6.666, 9.731, 10.683], [5.228, 1.231, 2.33], [8.354, 2.836, 10.924], [8.704, 5.014, 7.371], [10.692, 10.136, 4.454], [2.355, 9.245, 0.443], [4.673, 4.593, 7.866], [8.494, 3.631, 3.319], [5.246, 8.255, 2.492], [6.852, 9.923, 5.117], [3.206, 9.19, 7.739], [1.1, 1.868, 9.267]], "O": [[10.997, 9.155, 1.713], [1.704, 3.645, 5.362], [3.205, 0.884, 5.404], [1.943, 9.299, 5.404], [10.465, 8.11, 5.554], [1.159, 6.669, 4.431], [7.354, 8.331, 6.878], [1.083, 2.562, 2.64], [8.666, 9.54, 3.276], [6.813, 3.676, 8.283], [8.957, 0.177, 5.611], [10.868, 3.133, 7.519], [4.189, 0.295, 0.294], [1.009, 0.309, 0.542], [4.826, 7.084, 8.318], [7.68, 1.781, 1.975], [9.943, 0.91, 10.273], [8.563, 5.683, 4.886], [10.787, 0.443, 7.716], [4.649, 3.342, 5.918], [8.856, 10.07, 0.717], [1.794, 7.323, 7.394], [5.342, 1.278, 7.514], [6.23, 5.904, 6.393], [6.612, 10.451, 1.989], [4.86, 8.892, 6.163], [2.783, 7.811, 9.727], [9.87, 6.87, 3.051], [8.83, 3.059, 5.615], [8.402, 9.917, 8.918], [4.656, 3.469, 0.856], [1.485, 5.237, 2.074], [9.635, 7.245, 8.351], [10.733, 5.465, 6.161], [5.982, 1.065, 4.68], [2.728, 8.049, 2.519], [1.755, 0.217, 3.357], [0.62, 6.12, 9.884], [7.447, 7.66, 1.38], [5.053, 10.126, 8.986], [2.679, 0.219, 8.916], [4.334, 5.936, 2.131], [3.646, 5.671, 4.609], [9.996, 3.647, 1.377], [6.541, 7.645, 4.24], [8.596, 4.966, 9.905], [0.304, 1.457, 5.173], [6.217, 4.596, 3.832], [1.666, 3.324, 0.052], [2.16, 4.738, 7.876], [4.747, 8.371, 0.204], [3.672, 2.889, 3.554], [7.289, 7.586, 9.595], [5.77, 5.943, 10.801], [3.44, 5.415, 10.003], [9.528, 7.226, 0.181], [0.145, 9.154, 10.097], [4.343, 10.209, 3.441], [10.032, 0.647, 2.559], [3.699, 2.664, 9.413], [6.431, 1.331, 9.923], [8.465, 1.548, 7.983], [7.308, 4.758, 1.271]], "Ta": [[7.736, 6.284, 10.939], [2.569, 6.282, 3.14], [9.324, 8.216, 1.925], [2.035, 2.192, 4.335], [4.425, 0.785, 9.544], [9.869, 1.686, 6.374]]}}, "run_times": ["melt and quench on the learned potential PET-MAD-S 1.6 (with VASP's single points, to correct its pressure), 6 runs (96 to 101 atoms): 6,008 to 7,592 s each on 4 vCPUs (AMD EPYC).", "r²SCAN+rVV10 relaxation in VASP, 6 runs (96 to 101 atoms): 301 to 1,436 s each on 16 vCPUs (AMD EPYC, Intel Xeon).", "r²SCAN response to a field in VASP, 4 runs (101 atoms): 1,700 to 2,958 s each on 16 vCPUs (AMD EPYC, Intel Xeon).", "r²SCAN+rVV10 force constants in VASP, 4 runs (101 atoms): 595 to 2,425 s each on 16 vCPUs (AMD EPYC, Intel Xeon).", "r²SCAN+rVV10 elastic constants in VASP, 6 runs (96 to 101 atoms): 1,188 to 3,339 s each on 16 vCPUs (AMD EPYC, Intel Xeon).", "HSE06 levels in VASP, 4 runs (101 atoms): 260 to 419 s each on 16 vCPUs (AMD EPYC, Intel Xeon).", "r²SCAN optical spectrum in VASP, 4 runs (101 atoms): 662 to 1,164 s each on 16 vCPUs (AMD EPYC, Intel Xeon)."]}